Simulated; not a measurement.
{"conductor": "MoSi2 (C11b)", "boundary": "Σ5 (210)[001] symmetric tilt boundary", "disorientation_deg": 36.9, "series": ["The resistance of grain boundaries in MoSi2 (C11b): symmetric tilt about [001]", "The resistance of grain boundaries in MoSi2 (C11b): twins by 180° about the boundary's normal", "The resistance of the Σ5 (210)[001] symmetric tilt boundary in C11b conductors"], "method": "Landauer transmission at zero bias between two semi-infinite perfect crystals, from plane-wave PAW DFT in our DFT code, in r²SCAN, PBEsol and LAK (the meta-GGA of Lebeda, Aschebrock and Kümmel), all on one structure. The junction's potential comes from a slab of 288 atoms, with about 25 Å or more of each crystal, k-points that span 57 Å or more, Fermi–Dirac occupations at 300 K and no search for lower electronic states. Each crystal's potential comes from a bulk run of its own. The plane waves fade out smoothly around 450 eV in r²SCAN, 300 eV in PBEsol and 570 eV in LAK. The conductance per area, G, is averaged over the electrons' energies at 300 K, with the atoms at rest, and is summed over 1,032 inequivalent k-points in r²SCAN, which the program refined. With G₁ and G₂ the perfect crystals' ballistic conductances, the specific resistance is 1/G − (1/G₁ + 1/G₂)/2, a formula that takes the arriving electrons' directions to be randomised. 1 fΩ m² is 10⁻¹⁵ Ω m². In r²SCAN, PBEsol and LAK we left out the program's second self-consistent run, at 300 K and on refined k-points.", "structure_found_by": "The clean boundary is flat, ordered and at 0 K. 318 trials on interatomic potentials, ranked by the learned potential PET-MAD, proposed its forms, at the crystal's own composition. r²SCAN relaxed the best in a periodic bicrystal, whose boundaries are about 12 Å apart, and this is the lowest that ended soundly, or the simplest that ties with it. It was then set between two perfect crystals at r²SCAN's lattice, which were held at the offset of that bicrystal's grains, and r²SCAN relaxed the 19 Å between them again, in a slab with about 7 Å or more of each.", "tests": "On 15 ordered grain boundaries in 11 conductors, 25 Å of each crystal in the slab changed the resistance by at most 0.5%. Relaxing a region about 10 Å thicker around each of those boundaries changed its resistance by at most 2%. As a second code, SIESTA with TBtrans repeated 200 of our smaller ordered boundaries in PBEsol, on the same structures and by the same formula. Of those, 95 had a guest, and 183 were drawn at random. It gave no result on 2 more. Our DFT code's whole resistance differed from SIESTA's by a median 1.3%, and by at most 20%.", "lab_check": "We found no usable measurement of the resistance of a boundary or fault in such a compound. On elemental metals' clean boundaries this method missed its lab check, as in earlier studies, since real polycrystals resisted up to several times as much.", "doubts": ["Some of these results are doubtful; see the notes after them."], "results": {"r²SCAN": {"specific_resistance_fOhm_m2": 7.11, "conductance_per_fOhm_m2": 0.06254, "perfect_crystal's_ballistic_conductance_per_fOhm_m2": 0.113, "percent_of_channels_reflected": 44.5, "program's_estimate_of_the_k_sum's_error_in_the_conductance_percent": 0.7}, "PBEsol": {"specific_resistance_fOhm_m2": 6.61, "conductance_per_fOhm_m2": 0.06725, "perfect_crystal's_ballistic_conductance_per_fOhm_m2": 0.121, "percent_of_channels_reflected": 44.4, "program's_estimate_of_the_k_sum's_error_in_the_conductance_percent": 0.7}, "LAK": {"specific_resistance_fOhm_m2": 7.88, "conductance_per_fOhm_m2": 0.05699, "perfect_crystal's_ballistic_conductance_per_fOhm_m2": 0.103, "percent_of_channels_reflected": 44.9, "program's_estimate_of_the_k_sum's_error_in_the_conductance_percent": 0.7}}, "range_across_methods_as_percent_of_their_mean": 17.7, "resistivity_that_one_such_boundary_across_a_line_every_10_nm_would_add_uOhm_cm": {"r²SCAN": 71.1, "PBEsol": 66.1, "LAK": 78.8}, "copper_calculated_likewise": {"boundary": "Σ5 (210)[001] symmetric tilt boundary", "specific_resistance_fOhm_m2": {"r²SCAN": 0.142, "PBEsol": 0.14, "LAK": 0.146}, "this_boundary's_over_that": {"r²SCAN": 50, "PBEsol": 47, "LAK": 54}}, "the_boundary": {"about": "In r²SCAN, for the clean boundary in the periodic bicrystal. A bond joins unlike atoms within 3.28 Å. An atom is disturbed if its neighbours lie, as a root mean square, over a tenth of the shortest bond from their places in either grain.", "lattice_constants_A": [3.202, 3.202, 7.818], "energy_J_m2": 1.754, "excess_volume_A3_per_A2": 0.16, "repeat's_area_A2": 56.0, "the_boundary's_plane_is": "no mirror or glide plane", "disturbed_atoms_per_nm2": 42.9, "net_bonds_missing_per_nm2": 14.3, "shortest_distances_A": {"bicrystal": {"Mo–Mo": 2.94, "Mo–Si": 2.45, "Si–Si": 2.47}, "bulk": {"Mo–Mo": 3.2, "Mo–Si": 2.6, "Si–Si": 2.58}}}, "its_electrons": {"method": "r²SCAN", "percent_reflected_at_0.15_eV_below_the_Fermi_level_at_it_and_0.15_eV_above": [36, 44, 69], "least_and_most_Bader_charge_e": {"between_the_crystals": {"Mo": [0.09, 0.29], "Si": [-0.14, -0.04]}, "in_the_lower_crystal": {"Mo": 0.16, "Si": -0.08}}}, "structure": {"repeat_in_the_plane_A": [[7.8181, 0.0, 0.0], [0.0, 7.1594, 0.0]], "lower_crystal": {"fills_the_heights_below_A": 2.943, "vectors_A": [[0.0, -7.1594, 0.0], [7.8181, 0.0, 0.0], [-3.9091, 2.1478, 0.7159]], "atoms_A": [["Mo", -2.837, 5.37, 6.165], ["Si", -0.216, 5.37, 6.165], ["Si", 2.36, 5.37, 6.165]]}, "atoms_between_A": [["Mo", 4.981, 3.935, 3.299], ["Si", 7.602, 3.937, 3.298], ["Si", 2.361, 3.937, 3.298], ["Mo", 1.072, 6.082, 4.017], ["Si", 3.691, 6.082, 4.021], ["Si", 6.27, 6.083, 4.019], ["Mo", 4.982, 1.073, 4.73], ["Si", 7.603, 1.073, 4.731], ["Si", 2.361, 1.073, 4.728], ["Mo", 1.073, 3.221, 5.447], ["Si", 3.694, 3.223, 5.45], ["Si", 6.271, 3.221, 5.447], ["Si", 2.36, 5.365, 6.175], ["Si", 7.601, 5.366, 6.168], ["Mo", 4.981, 5.364, 6.165], ["Si", 3.691, 0.356, 6.875], ["Mo", 1.07, 0.359, 6.873], ["Si", 6.267, 0.355, 6.876], ["Si", 2.367, 2.503, 7.583], ["Si", 7.597, 2.511, 7.588], ["Mo", 4.985, 2.508, 7.591], ["Mo", 1.083, 4.645, 8.317], ["Si", 6.27, 4.648, 8.349], ["Si", 3.686, 4.641, 8.35], ["Si", 7.591, 6.781, 8.997], ["Mo", 4.973, 6.784, 9.004], ["Si", 2.374, 6.781, 9.026], ["Mo", 1.074, 1.767, 9.697], ["Si", 3.696, 1.809, 9.741], ["Si", 6.267, 1.796, 9.749], ["Mo", 5.013, 3.919, 10.466], ["Si", 7.594, 3.877, 10.483], ["Si", 2.352, 3.839, 10.485], ["Mo", 1.057, 6.136, 11.106], ["Si", 6.282, 6.15, 11.123], ["Si", 3.68, 6.187, 11.183], ["Si", 2.424, 1.107, 11.746], ["Si", 7.519, 1.035, 11.749], ["Mo", 4.956, 1.017, 11.809], ["Mo", 2.862, 4.596, 12.851], ["Si", 0.299, 4.615, 12.911], ["Si", 5.394, 4.686, 12.914], ["Si", 4.138, 2.607, 13.478], ["Si", 1.536, 2.571, 13.537], ["Mo", 6.761, 2.556, 13.554], ["Si", 5.466, 0.259, 14.176], ["Si", 0.224, 0.297, 14.178], ["Mo", 2.805, 0.339, 14.195], ["Si", 1.551, 5.376, 14.911], ["Si", 4.122, 5.389, 14.919], ["Mo", 6.744, 5.347, 14.964], ["Si", 5.444, 3.201, 15.634], ["Mo", 2.845, 3.205, 15.656], ["Si", 0.227, 3.201, 15.663], ["Si", 4.132, 1.061, 16.31], ["Si", 1.548, 1.068, 16.312], ["Mo", 6.735, 1.065, 16.343], ["Mo", 2.833, 6.088, 17.069], ["Si", 0.221, 6.09, 17.073], ["Si", 5.451, 6.083, 17.077], ["Si", 1.551, 3.935, 17.784], ["Mo", 6.748, 3.939, 17.788], ["Si", 4.127, 3.936, 17.785], ["Si", 5.458, 1.785, 18.485], ["Si", 0.217, 1.786, 18.492], ["Mo", 2.837, 1.784, 18.495], ["Mo", 6.746, 6.801, 19.214], ["Si", 4.125, 6.802, 19.211], ["Si", 1.547, 6.801, 19.213], ["Mo", 2.836, 4.653, 19.93], ["Si", 0.216, 4.653, 19.929], ["Si", 5.457, 4.653, 19.933], ["Mo", 6.746, 2.503, 20.644], ["Si", 4.127, 2.502, 20.64], ["Si", 1.548, 2.503, 20.641], ["Mo", 2.837, 0.356, 21.362], ["Si", 0.216, 0.357, 21.363], ["Si", 5.457, 0.357, 21.362]], "upper_crystal": {"fills_the_heights_above_A": 21.717, "vectors_A": [[0.0, 7.1594, 0.0], [-7.8181, 0.0, 0.0], [3.9091, -2.1478, 0.7159]], "atoms_A": [["Mo", 10.655, 1.79, 18.495], ["Si", 8.034, 1.79, 18.495], ["Si", 5.458, 1.79, 18.495]]}}, "notes_on_the_results": {"doubts": ["In r²SCAN, PBEsol and LAK: a crystal has few channels. "]}, "run_times": ["r²SCAN relaxation between two leads, in our DFT code (138 atoms): 12 s on one H200.", "r²SCAN transmission in our DFT code (288 atoms): 405 s on one H100.", "PBEsol transmission in our DFT code (288 atoms): 466 s on one H100.", "LAK transmission in our DFT code (288 atoms): 538 s on one H100."]}